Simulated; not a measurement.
{"formula": "Y2NiSi", "space_group": "P2_1/m", "property": "orbital make-up of the electronic states", "method": {"name": "r²SCAN, with Löwdin's projections of the states", "program": "our DFT code", "known_error": "In our tests on 61 crystals, our DFT code and VASP agreed within 0.05 eV on a centre and 1 point on a share nine times in ten, but another choice of orbitals often changes a share by 10 to 60% of itself, and typically moves a centre by 0.1 eV, or by 0.3 for an early metal's d and 0.7 for a metal's p."}, "notes": ["Our DFT code projects the states on free atoms' orbitals, made orthogonal by Löwdin's method, and our own script averages over energy, so counts and shares are approximate.", "A shell's centre is the mean energy of the middle 80% of its filled states, over all its element's atoms, and its marks are the means around their 10% and 90% points. Its count includes its share of the bonds, so a formally empty shell has one too.", "Energies are from the Fermi level, and states are counted down to −12 eV, or −17 for Y 4d and Si 3p. A shell may have gaps between its marks, so its centre is a mean and needn't be a level. Weight in a distant band can pull a mark far out, and the centre too.", "Densities of states are of both spins, and are converged to about 5%, except beside narrow peaks and in dips. Those at the Fermi level are averaged over about 0.1 eV, so beside a steep edge they take in its tail.", "The rest of the states lies in shells that aren't named, such as most elements' outer s, or in no orbital, as between the atoms. Most metals' empty p shells aren't projected on, so their neighbours' counts and shares take in part of that weight.", "The d shell of Y is wide enough to take in part of the neighbours' states, so its weight in the filled states and at the Fermi level can be too high."], "values": {"filled_shells": {"Y 4d": {"electrons_per_atom": 2.0, "centre_eV": -1.99, "lower_mark_eV": -5.4, "upper_mark_eV": -0.5}, "Ni 3d": {"electrons_per_atom": 8.9, "centre_eV": -1.89, "lower_mark_eV": -2.8, "upper_mark_eV": -1.0}, "Si 3p": {"electrons_per_atom": 3.3, "centre_eV": -2.43, "lower_mark_eV": -4.2, "upper_mark_eV": -0.6}}, "states_at_the_fermi_level_per_eV_per_atom": 0.34, "mean_states_per_eV_per_atom_in_ranges_from_the_fermi_level": {"−1.5 to 0 eV": 0.83, "−0.3 to 0 eV": 0.38, "0 to 0.3 eV": 0.73, "0 to 1.5 eV": 0.78}, "shares_at_the_fermi_level_percent": {"Y 4d": 53, "Si 3p": 18, "Ni 3d": 15, "the rest": 14}, "states_at_the_fermi_level_per_eV_per_atom_of_its_element": {"Y 4d": 0.36, "Ni 3d": 0.21, "Si 3p": 0.25}}, "structure": {"cell": {"a": 5.783, "b": 4.087, "c": 7.733, "beta": 110.2}, "sites": [["Y", "2e", 0.2228, 0.25, 0.4138], ["Y", "2e", 0.2243, 0.25, 0.9452], ["Ni", "2e", 0.6052, 0.25, 0.7772], ["Si", "2e", 0.6532, 0.25, 0.2891]], "relaxed_in": "r²SCAN", "starting_structure": "a calculated one from the Alexandria database"}, "ground_state": {"method": "r²SCAN", "program": "our DFT code", "energy_above_hull_meV_per_atom": 33, "magnetic_order": "none"}, "notes_on_the_results": {"notes": ["Within 1.5 eV of the Fermi level the density of states, per eV and atom and averaged over about 0.1 eV, is highest (1.35) at −0.75 eV. It stays above half of that from −1.28 to −0.38 eV. Within 1.5 eV of the Fermi level it is lowest (0.31) at −0.05 eV."]}, "run_times": {"this_property": ["Our DFT code, r²SCAN single point with density of states (8 atoms, 315 k-points, 1,728-point k-mesh for the density of states): 32 s on 16 vCPUs (AMD EPYC)."]}}